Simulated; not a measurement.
{"formula": "AgAsO3", "space_group": "C2/c", "property": "effective masses", "method": {"name": "r²SCAN without spin–orbit coupling or phonons, as the bare bands' conductivity masses, averaged over each edge's carriers at 300 K", "program": "The DFT code and BoltzTraP2 26.3.1"}, "notes": ["A carrier's mass is the harmonic mean over directions.", "The distance to the next band is the least at one k-point, among the states within 0.1 eV of the edge.", "Coordinates of k are in the reciprocal axes of the conventional cell.", "The remaining notes are on the crystal's structure and ground state.", "r²SCAN puts Cu's and Ag's filled d levels too high, so such a compound's gap is typically 0.8 to 1.5 eV too narrow, and can close."], "caution": "Some of these results are doubtful; see the notes after them.", "structure": {"cell": {"a": 10.897, "b": 10.509, "c": 5.085, "beta": 100.75}, "sites": [["Ag", "4e", 0, 0.1014, 0.25], ["Ag", "4e", 0, 0.7263, 0.25], ["As", "8f", 0.212, 0.4113, 0.2586], ["O", "8f", 0.1339, 0.0855, 0.6839], ["O", "8f", 0.135, 0.2807, 0.1542], ["O", "8f", 0.1529, 0.4601, 0.5439]], "relaxed_in": "r²SCAN", "starting_structure": "a calculated one from the Alexandria database"}, "values": {"electron_mass_mₑ": 0.39, "electron_masses_by_direction_mₑ": {"at 29° from the normal to the ab plane": 0.33, "along b": 0.41, "at 6° from [10−1]": 0.45}, "electron_density_of_states_mass_mₑ": 0.39, "effective_density_of_conduction_states_at_300_K_per_cm3": 6.1e+18, "conduction_bottom_at": "Γ", "distance_to_the_next_conduction_band_eV": 2.25, "hole_mass_mₑ": 3.5, "hole_masses_by_direction_mₑ": {"at 13° from the normal to the bc plane": 2.0, "along b": 3.2, "at 13° from c": 20}, "hole_density_of_states_mass_mₑ": 7.4, "effective_density_of_valence_states_at_300_K_per_cm3": 5.1e+20, "valence_top_at": "near k = (0.92, 0, −0.31)", "distance_to_the_next_valence_band_eV": 0.0}, "ground_state": {"method": "r²SCAN", "program": "dft", "energy_above_hull_meV_per_atom": 39, "magnetic_order": "none"}, "notes_on_the_results": {"notes": ["The gap of these bands, 1.09 eV, is well under HSE06's with spin–orbit coupling, 2.26, so their edges may be other states than the real ones, or have other shapes.", "The remaining notes are on the crystal's structure and ground state.", "The crystal lies 39 meV per atom above another structure of this formula, one from the Materials Project in space group R-3."], "on_the_method": {"known_error": "We have no test on bands as narrow as its holes', whose masses depend strongly on the functional, and whose real carriers often hop as small polarons."}}, "run_times": {"this_property": ["r²SCAN single point with band energies, 6 runs (20 atoms, 36 k-points): from 8 s (bands at 30 k-points) to 35 s (bands at 320 k-points) on 16 vCPUs (AMD EPYC), summing to 2.2 min.", "r²SCAN single point with band energies (20 atoms, 36 k-points, bands at 1 k-point): 12 s on 4 vCPUs (AMD EPYC).", "BoltzTraP2, band interpolation and Boltzmann transport (20 atoms, 7 bands, 598 irreducible k-points): 49 s on 4 vCPUs (AMD EPYC).", "Together these used 39 vCPU-minutes."]}}